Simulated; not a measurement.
{"property": "capture of carriers at a defect's level", "host": "hexagonal La₂O₃", "formula": "La2O3", "space_group": "P-3m1", "defect": "Cr on a site of La", "symbol": "Cr_La", "level": "(+3/+2)", "series": ["Capture at the levels of Cr_La in hexagonal La₂O₃", "Capture at the (+3/+2) level of Cr_La in hexagonal La₂O₃, alone and with a neighbouring defect", "Capture at the (+3/+2) level of defects on a site of La in hexagonal La₂O₃", "Capture at the (+3/+2) level of Cr on a cation's site, in several hosts"], "method": "Every value is calculated by DFT, and not measured, in our plane-wave PAW DFT code. Each is under its method's name: the screened hybrid HSE06; DD-r²SCAN, which is r²SCAN with a share of 1/ε∞ = 0.225 of unscreened exact exchange; the middle-range hybrid HISS; or plain r²SCAN, whose gap is too narrow. The cell has 120 sites, on r²SCAN's lattice, with one mean-value k-point and smooth cutoffs centred on 510 eV (HSE06 and HISS) and 540 eV (DD-r²SCAN and r²SCAN). Each charge's start came from a search of many sites, shapes and spins in r²SCAN and HSE06. HSE06 relaxed those starts. To find two states that a downhill path joins, one charge's structure is then given the other charge and relaxed. Each method relaxed both states at those spins, and followed each along the line through the minima, with closed shells kept unpolarised. Lower electronic states were searched for at both minima's structures, and not at the other points. The points take a looser SCF tolerance than the default, which moved a test's energy by under 0.2 meV. Where the carrier leaves its orbital on the defect, the difference of the two curves is extended as a straight line. Levels have Kumagai and Oba's correction (Phys. Rev. B 89, 195205), and count from that method's own band edges. The ions beyond the cell are added, as a second vibration that a point charge displaces, to the relaxation energies, Huang–Rhys factors, light, barriers and cross-sections. Cross-sections follow Alkauskas, Yan and Van de Walle (Phys. Rev. B 90, 075202), on each method's anharmonic curves. All take HSE06's electron–phonon coupling with the bands within 26 meV of the edge, uncorrected for the cell's charge, and a point charge's Sommerfeld factor at HSE06's harmonic mean mass. That analysis is by our own code. There is no spin–orbit coupling, dispersion term, vibrational entropy or narrowing of the gap by vibrations.", "lab_check": {"result": "This kind missed most of the marks that were set before it was compared with measurements. Only its levels passed. The figures are HSE06's, mostly for Si, Ge and GaN, and no gate oxide or silicon nitride was checked.", "levels": "Passed in HSE06 and DD-r²SCAN, and missed in the other two. 55 of 57 were found, and missed by 0.13 eV on average (10% of the gap), and by up to 0.67. DD-r²SCAN's missed by 0.13, HISS's by 0.18 and r²SCAN's by 0.28. Differences within a host missed by 0.14 eV, which is 90% of their mean size, though those over 0.2 eV had the right sign in 93% of pairs. The only three in oxides (Ga₂O₃ and ZnO) were all about 0.4 eV too shallow (34 to 71% of their depth). HSE06's gaps of GaN and AlN are 8% too narrow, and the other hybrids' 5 to 16% too wide. Oxides' gaps may be further off.", "relaxation_energies": "Missed. 20 were too large by 0.17 eV on average (53% of the measured mean), as an offset and not a factor, and the other hybrids' were larger still. In GaN about 0.07 eV of that comes from how the measured ones are defined. Changes within a host were good to 28%, and those over 0.1 eV had the right sign in 96% of pairs. Ten phonon energies were 37% too low, largely as they leave out the ions beyond the cell.", "light": "Missed. All 16 energies were too low, by 0.45 eV on average (17%; DD-r²SCAN's missed by 12% and HISS's by 11%) and by up to 1.3 in ZnO, though changes over 0.2 eV within a host all had the right sign. Ten widths in GaN were within 11% on average, but their order was unreliable.", "cross_sections": "Missed badly. 30 of 44 got a value. The 16 that release under three times their relaxation energy were off by a median factor of 10, and by up to 10⁵. The other 14 were off by a median factor of about 6,000, and by up to 10¹⁰ or more, nearly all too low, as were all 7 at attractive centres.", "barriers": "Missed. The cross-sections' own had a value for only 11, which missed by 0.02 eV on average, or as much as their size. Of the 16 classical barriers on the curves, 8 were under 0.1 eV, and the rest were 0.12 to 2.3 eV. So a high barrier or a small cross-section here doesn't show that the real capture is slow."}, "known_error": "A random sample, of 69 levels of 25 defects, was repeated in HSE06 in a cell about twice as large, at one k-point. In gaps over 2 eV the levels moved by 0.3% of the gap on average, the relaxation energies by 1.5% of their mean and the barriers by 5% of theirs. In narrower gaps those were 1.3%, 7% and 27%, the last mostly in a few cases. Cross-sections typically moved under twofold, but at worst by over 10⁵ (in Ge). By the later, fuller set of those repeats, about one in nine distances between the minima, and one in seven Huang–Rhys factors, moved by 10% or more. Searching 26 crossings in all coordinates changed their barriers by about 20% of their mean, and lowered 5 by over 0.1 eV. In a small cell, VASP's HSE06 repeated 172 sums of the two relaxation energies to 0.3% of their mean in the wider gaps, and to 0.5% in the narrower. In one more it ended in another electronic state, and was 55% higher. A barrier that rests on an extended curve is rough. Searching 47 defects again, with three times the random moves, found a state that was over 0.1 eV lower at 5 of their 154 stable charges (3%), all in oxides.", "definitions": "Q is the mass-weighted distance along the straight line from the higher charge's minimum (x = 0) to the lower's (x = 1). A charge's relaxation energy is its energy at the other's structure above its own minimum. Its phonon energy is from the cell's curvature along Q about that minimum, and its Huang–Rhys factor counts the phonons in its relaxation. A barrier on the curves is the least classical energy at which the two states meet, with the carrier at its band's edge. Tunnelling or a crossing off the line can make a real activation energy far lower, and a repulsive centre's field adds to it. Marcus's is (released − λ)²/4λ, for the mean relaxation energy λ, where the two are within twofold. A capture is inverted if it releases more than the final charge's relaxation energy. Light's energies are vertical ones, between the level and that band's edge. They're given where they lie in the gap and both charges keep the carrier on the defect, and don't show that it glows. A width is at half height, for a Gaussian. It takes one vibration along the line for all those in the cell, and so is narrower than they would give wherever soft and stiff ones both take part. A cross-section is for direct capture by many phonons alone, into one final structure, and is the coefficient over √(3kT/m), with the density-of-states mass. It leaves out capture through excited or hydrogen-like states, other vibrations, Auger capture and light, so a real one can be far larger. The carrier is taken to be in its band, though many oxides trap holes by themselves. A host's atom between the sites, with an empty site beside it, has sometimes just swung aside by about 1 Å, with its bonds whole. A small v is a vacancy.", "notes_with_values_in_HSE06_unless_they_name_another_method": ["In this host HSE06 traps a hole with no defect, about 0.29 eV from its band's edge. So a defect binds one only by as much as its level is deeper than that.", "Some of these results are doubtful; see the notes after them."], "band_gap_eV": {"HSE06": 5.24, "DD-r²SCAN": 6.03, "HISS": 5.89, "r²SCAN": 4.23}, "level_above_valence_band_eV": {"HSE06": 0.95, "DD-r²SCAN": 1.14, "HISS": 0.92, "r²SCAN": 0.73}, "distance_between_the_minima_u½Å": {"HSE06": 3.21, "DD-r²SCAN": 3.1, "HISS": 3.13, "r²SCAN": 3.0}, "longest_move_of_an_atom_Å": {"HSE06": 0.25, "DD-r²SCAN": 0.24, "HISS": 0.24, "r²SCAN": 0.24}, "part_of_each_relaxation_energy_from_ions_beyond_the_cell_eV": 0.31, "states": [{"charge": 3, "net_spin_μB": 0, "structure_in_HSE06": "One Cr lies 0.79 Å from a 7-fold site of La, with 4 O at 1.62 to 1.66 Å. Of the host's other atoms, these have drawn apart: La–O from 2.45 to 3.23 Å.", "relaxation_energy_eV": {"HSE06": 1.15, "DD-r²SCAN": 1.18, "HISS": 1.26, "r²SCAN": 0.94}, "phonon_energy_meV": {"HSE06": 27, "DD-r²SCAN": 28, "HISS": 29, "r²SCAN": 25}, "Huang_Rhys_factor": {"HSE06": 36.0, "DD-r²SCAN": 36.0, "HISS": 38.0, "r²SCAN": 30.0}}, {"charge": 2, "net_spin_μB": 1, "structure_in_HSE06": "One Cr lies 0.84 Å from a 7-fold site of La, with 4 O at 1.66 to 1.73 Å.", "relaxation_energy_eV": {"HSE06": 1.18, "DD-r²SCAN": 1.21, "HISS": 1.28, "r²SCAN": 1.02}, "phonon_energy_meV": {"HSE06": 28, "DD-r²SCAN": 29, "HISS": 30, "r²SCAN": 27}, "Huang_Rhys_factor": {"HSE06": 36.0, "DD-r²SCAN": 36.0, "HISS": 38.0, "r²SCAN": 32.0}}], "electron_capture": {"reaction": "Cr_La(+3) + e⁻ → Cr_La(+2)", "centre": "attractive", "energy_released_eV": {"HSE06": 4.28, "DD-r²SCAN": 4.89, "HISS": 4.98, "r²SCAN": 3.49}, "barrier_rests_on_an_extended_curve_in": "HSE06, DD-r²SCAN, HISS and r²SCAN", "barrier_on_the_curves_eV": {"DD-r²SCAN": "over 2.5", "HISS": "over 2.5"}, "Marcus's_barrier_eV": {"HSE06": 2.08, "DD-r²SCAN": "over 2.5", "HISS": "over 2.5", "r²SCAN": 1.6}, "emitted_light_eV": {"HSE06": 3.1, "DD-r²SCAN": 3.67, "HISS": 3.69, "r²SCAN": 2.47}, "its_width_at_0_K_eV": {"HSE06": 0.48, "DD-r²SCAN": 0.49, "HISS": 0.5, "r²SCAN": 0.45}, "doubts_on_the_cross_section": "In HSE06 the capture releases over three times its relaxation energy, where one vibration gives far too little, and other routes usually take over. An attractive centre often captures much faster through its hydrogen-like states.", "direct_multiphonon_cross_section_at_300_K_cm²": {"HSE06": "under 1e-24", "DD-r²SCAN": "under 1e-24", "HISS": "under 1e-24", "r²SCAN": "under 1e-24"}, "in_HSE06": {"coupling_eV_per_u½Å": 0.0073, "coupling_taken_at": "Cr_La(+2)", "Sommerfeld_factor_at_300_K": 19.0}}, "hole_capture": {"reaction": "Cr_La(+2) + h⁺ → Cr_La(+3)", "centre": "repulsive", "energy_released_eV": {"HSE06": 0.95, "DD-r²SCAN": 1.14, "HISS": 0.92, "r²SCAN": 0.73}, "barrier_on_the_curves_eV": {"HSE06": 0.01, "DD-r²SCAN": 0.0, "HISS": 0.03, "r²SCAN": 0.01}, "Marcus's_barrier_eV": {"HSE06": 0.01, "DD-r²SCAN": 0.0, "HISS": 0.02, "r²SCAN": 0.02}, "absorbed_light_that_frees_the_carrier_eV": {"HSE06": 2.14, "DD-r²SCAN": 2.36, "HISS": 2.2, "r²SCAN": 1.76}, "doubts_on_the_cross_section": "The coupling is that of one of several orbitals of nearly the same energy, so the carrier's own may differ.", "direct_multiphonon_cross_section_at_300_K_cm²": {"HSE06": 2.1e-18, "DD-r²SCAN": 2.8e-18, "HISS": 9.8e-19, "r²SCAN": 1.7e-18}, "its_range_among_the_hybrids_in_decades": 0.5, "in_HSE06": {"coupling_eV_per_u½Å": 0.011, "coupling_taken_at": "Cr_La(+3)", "Sommerfeld_factor_at_300_K": 0.0007, "coefficient_at_300_K_cm³_per_s": 1.6e-11, "cross_section_cm²": {"150 K": 2.5e-19, "450 K": 5e-18}, "its_activation_energy_near_300_K_eV": 0.06}}, "agreement_between_methods": {"the_level_lies": {"in the gap's lower half": "HSE06, DD-r²SCAN, HISS and r²SCAN"}, "the_lower_barrier_on_the_curves_is": {"the hole's": "HSE06, DD-r²SCAN, HISS and r²SCAN"}, "the_electron's_capture_is": {"inverted": "HSE06, DD-r²SCAN, HISS and r²SCAN"}, "the_hole's_capture_is": {"not inverted": "HSE06, DD-r²SCAN, HISS and r²SCAN"}, "range_of_λ_among_the_hybrids_as_percent_of_its_mean": 8}, "atoms_in_HSE06": {"orbital_that_takes_the_carrier": "By Löwdin's projections at x = 0.5 and one k-point, which can make like atoms differ, it has 60% on Cr1 (mostly d), 13% on O2 (mostly p), 8% on O4 (mostly p), 6% on O3 (mostly p) and 6% on O1 (mostly p), and 1% on the half of the atoms that is furthest from the defect.", "bonds_and_near_distances_that_change_most_Å_from_+3_to_+2": ["La2–O2 3.104 → 2.757", "La3–O1 3.232 → 2.931", "La1–O3 3.104 → 2.869", "O1–La5 3.347 → 3.524", "La3–O5 3.309 → 3.417", "La4–O2 2.806 → 2.699"], "columns": "atom | place at x = 0, in Å from the defect's middle | move to x = 1, in Å | moments at x = 0 and 1, in μB | Bader charges likewise", "nearest_atoms": ["Cr1 | 0.00 0.00 0.00 | -0.02 -0.01 -0.04 | 0.00 0.91 | 2.23 2.14", "O1 | 0.00 -1.54 0.48 | 0.05 -0.09 -0.19 | 0.00 -0.02 | -0.96 -1.10", "O2 | 1.35 0.79 0.42 | 0.11 0.06 -0.22 | 0.00 0.06 | -0.97 -1.17", "O3 | -1.35 0.79 0.42 | -0.05 0.08 -0.16 | 0.00 -0.02 | -0.97 -1.10", "O4 | 0.00 -0.03 -1.66 | -0.02 0.01 -0.11 | 0.00 0.04 | -1.09 -1.19", "La1 | -2.06 1.18 -2.58 | 0.02 0.00 0.06 | 0.00 0.00 | 2.14 2.14", "La2 | 2.06 1.18 -2.58 | -0.03 -0.02 0.10 | 0.00 0.01 | 2.14 2.15", "La3 | 0.00 -2.39 -2.64 | 0.01 0.03 0.09 | 0.00 0.00 | 2.14 2.15", "La4 | 3.98 -0.10 0.87 | -0.06 0.02 -0.03 | 0.00 0.00 | 2.15 2.16", "La5 | 0.00 -2.27 3.75 | 0.01 0.00 0.01 | 0.00 0.00 | 2.17 2.16", "O5 | 0.00 -2.27 -5.95 | 0.00 0.01 -0.02 | 0.00 0.00 | -1.40 -1.40"]}, "curves_in_HSE06": {"columns": "x | Q in u½Å | the cell's energy in eV above its own minimum, of Cr_La(+3) | of Cr_La(+2). Brackets mark a point that the curve leaves out, as one charge's electrons are changing their state there or before it, and a dash one that wasn't obtained.", "points": ["-1.71 | -5.48 | 2.603 | –", "-1.26 | -4.03 | 1.402 | –", "-0.83 | -2.65 | 0.603 | –", "-0.40 | -1.29 | 0.142 | (1.641)", "0.00 | 0.00 | 0.000 | 0.876", "0.25 | 0.80 | 0.054 | 0.504", "0.50 | 1.60 | 0.215 | 0.228", "0.75 | 2.41 | 0.478 | 0.058", "1.00 | 3.21 | 0.840 | 0.000", "1.39 | 4.46 | 1.587 | 0.148", "1.78 | 5.72 | 2.523 | 0.612", "2.17 | 6.97 | (3.539) | 1.413", "2.57 | 8.24 | – | 2.412"]}, "host_crystal": {"primitive_cell_Å": ["3.9352 0.0000 0.0000", "-1.9676 3.4080 0.0000", "0.0000 0.0000 6.1270"], "supercell_matrix": [[2, 4, 0], [2, -2, 0], [-1, -2, -2]], "nearest_image_Å": 13.6, "means_over_directions_in_r²SCAN": {"optical_permittivity": 4.45, "static_permittivity": 26.2, "mean_longitudinal_optical_phonon_meV": 64}, "masses_of_one_band_and_valley_in_HSE06": {"electron": {"density_of_states": 1.0, "harmonic_mean": 1.0}, "hole": {"density_of_states": 2.3, "harmonic_mean": 1.9}}}, "notes_on_the_results": {"notes_with_values_in_HSE06_unless_they_name_another_method": ["At the other charge's structure Cr_La(+3) has a lower electronic state than the one whose values are given: by 0.23 eV in HISS (net spin 0 μB)."]}, "run_times": ["HSE06 relaxation and search for lower electronic states in our DFT code, 3 runs (120 atoms): 22 to 59 s each on one H100.", "HSE06 in our DFT code: both charges' relaxations, the points of both curves, and the searches for lower electronic states (120 atoms): 253 s on one H100.", "HSE06 relaxation of the perfect supercell, and band edges in the primitive cell, in our DFT code (120 atoms): 19 s on one H200.", "HSE06 electron–phonon couplings with the band edges in our DFT code (120 atoms): 198 s on one H100.", "DD-r²SCAN in our DFT code: both charges' relaxations, the points of both curves, and the searches for lower electronic states (120 atoms): 295 s on one H100.", "DD-r²SCAN relaxation of the perfect supercell, and band edges in the primitive cell, in our DFT code (120 atoms): 19 s on one H200.", "HISS in our DFT code: both charges' relaxations, the points of both curves, and the searches for lower electronic states (120 atoms): 348 s on one H100.", "HISS relaxation of the perfect supercell, and band edges in the primitive cell, in our DFT code (120 atoms): 31 s on one H200.", "r²SCAN in our DFT code: both charges' relaxations, the points of both curves, and the searches for lower electronic states (120 atoms): 907 s on 32 vCPUs (AMD EPYC).", "r²SCAN relaxation of the perfect supercell, and band edges in the primitive cell, in our DFT code (120 atoms): 18 s on 32 vCPUs (AMD EPYC)."]}